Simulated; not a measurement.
{"formula": "RbTl3Ce2S6", "space_group": "C2/m", "property": "refractive index and optical absorption", "method": {"name": "r²SCAN+rVV10 by independent particles, moved to HSE06's gap, without excitons, local fields, phonons or spin–orbit coupling", "program": "dft", "known_error": "In our tests on 54 crystals with direct gaps over 1.2 eV, it missed the refractive index measured below the gap by 3% on average, while Abbe numbers were about a quarter too high, and absorption near the edge was often only half the measured."}, "notes": ["The onsets share the error of HSE06's gap. In our three tests on gaps that end in an empty f level, HSE06 without spin–orbit coupling lay 0 to 1.1 eV above the measured optical gap.", "Coordinates of k are in the reciprocal axes of the conventional cell.", "The remaining notes are on the crystal's structure and ground state.", "r²SCAN leaves the 4f electron of trivalent Ce at the Fermi level, which can make an insulator a metal. A partly filled 4f shell has several states in r²SCAN, and a calculation can end in one that is up to 0.1 eV per atom above the lowest.", "With spin–orbit coupling a gap in r²SCAN+rVV10 is usually too narrow, so it needn't be nearer the real one than the gap without."], "caution": "Some of these results are doubtful; see the notes after them.", "structure": {"cell": {"a": 19.111, "b": 4.176, "c": 8.757, "beta": 102.35}, "sites": [["Rb", "2a", 0, 0, 0], ["Tl", "2c", 0, 0, 0.5], ["Tl", "4i", 0.3422, 0, 0.172], ["Ce", "4i", 0.3269, 0, 0.6675], ["S", "4i", 0.1781, 0, 0.5543], ["S", "4i", 0.1845, 0, 0.1318], ["S", "4i", 0.4622, 0, 0.7195]], "relaxed_in": "r²SCAN+rVV10", "starting_structure": "a calculated one from the Alexandria database"}, "values": {"refractive_index_at_long_wavelengths": 2.69, "electronic_permittivity": 7.25, "refractive_index_at_589_nm": 2.77, "refractive_index_at_589_nm_by_polarisation": {"at 23° from a": 2.98, "along b": 2.83, "at 35° from c": 2.86}, "birefringence_at_long_wavelengths": 0.351, "birefringence_at_589_nm": 0.158, "abbe_number": null, "onset_of_direct_absorption_at_1_per_μm_eV": 1.51, "onset_above_band_gap_eV": 0.25, "onset_of_direct_absorption_at_10_per_μm_eV": 2.03, "direct_absorption_at_589_nm_per_μm": 18, "efficiency_of_an_ideal_solar_cell_0.5_μm_thick_by_direct_absorption_percent": 26.3}, "ground_state": {"method": "r²SCAN+rVV10", "program": "dft", "energy_above_hull_meV_per_atom": 65, "magnetic_order": "none"}, "notes_on_the_results": {"notes": ["Every transition is moved up by 0.82 eV, which makes the least direct gap 1.36 eV, as in HSE06. The band gap in HSE06 is 1.25 eV, and without phonons nothing is absorbed between the two.", "The transition across r²SCAN+rVV10's least direct gap, at the zone-boundary point k = (0, 0, 0.5), is forbidden or nearly so: its Kane energy 2|p|²/m is under 0.01 eV. No transition at that point up to 3.0 eV higher has a mean Kane energy of 1 eV.", "Some polarisation reaches 1 per μm at 1.49 eV, and at 1.59 eV all of them do, a spread of 0.10 eV. The first polarisation lies along b and the last at 25° from c, 90° apart.", "Up to 8 eV, the mean ε₂, smoothed by 0.1 eV, has peaks of 3.3 at 2.1 eV, 5.5 at 3.0 eV and 9.3 at 5.5 eV.", "Light of 589 nm lies above the direct gap, so the index there is the real part of a complex one, which we haven't tested and which can change fast with the wavelength. The mean index rises by 0.0210 from 656 to 486 nm, for an Abbe number of 82.5, which doesn't count, since the crystal absorbs at or near those wavelengths.", "Sunlight (AM1.5G) offers 37.4 mA/cm² above the band gap of 1.25 eV, of which a film 500 nm thick on a mirror, with no reflection at its front, absorbs 30.0 by direct transitions. With only the radiative loss of a perfect absorber with that gap, a film's efficiency would be 26.3%. That is as uncertain as the absorption near the edge.", "The shift exceeds the gap that it corrects, so the strength of the absorption near the edge is uncertain. If p, d or f levels of Tl form a band edge, spin–orbit coupling mixes them, which can brighten a weak or forbidden transition, though not one that parity forbids, and can shrink the spread between polarisations. r²SCAN+rVV10 misplaces the f levels of Ce, so the transitions from or to them are unreliable.", "Spin–orbit coupling, which is left out, narrows the least direct gap by 0.11 eV, and may move the onsets by as much.", "The remaining notes are on the crystal's structure and ground state.", "In r²SCAN+rVV10, a gap as narrow as this crystal's is often half the real one, or less.", "Its Ce comes out tetravalent, with no moment, which is doubtful in a compound without N, O, F or Cl: in our tests Ce was trivalent in all 30 such compounds that had a gap and a measured structure, though most of their formulas ask for that. So the real crystal, if it exists, may have moments on Ce, and then a narrower gap or none, whatever the method's usual error."]}, "run_times": {"this_property": ["HSE06 single point with band energies (12 atoms, 60 k-points, bands at 6 k-points): 8.1 min on 16 vCPUs (Intel Xeon).", "r²SCAN+rVV10 single point with independent-particle optics (12 atoms, 108 k-points, 139 bands, k·p interpolation between the k-points): 53 s on 16 vCPUs (Intel Xeon).", "r²SCAN+rVV10 single point with independent-particle optics (12 atoms, 108 k-points, 1 k-point for the optics, 44 empty bands): 31 s on 16 vCPUs (Intel Xeon).", "Together these used 2.5 vCPU-hours."]}}